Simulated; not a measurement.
{"formula": "NiRuPt2", "space_group": "Pmmm", "property": "plasma frequency and Fermi velocity", "method": {"name": "r²SCAN", "program": "The DFT code and BoltzTraP2 26.3.1", "known_error": "In our tests on 28 metals, its plasma frequencies missed the measured ones by 13% in the median and were mostly too high, most of all in the magnets Fe and FeSn, at 1.7 and 2.6 times the measured."}, "notes": ["BoltzTraP2 interpolated the bands from 7560 irreducible k-points. The sums over the Fermi surface are at 300 K, without spin–orbit coupling. The plasma frequency is Drude's, unscreened. All electrons are taken to have one mean free path λ, which isn't calculated. Correlations that make electrons heavier are left out.", "These are the figures of the magnetic order that is given, and can change much with that order.", "The remaining notes are on the crystal's structure and ground state.", "The magnetic orders were compared without spin–orbit coupling, which is strong on Ru, and can change which is lowest.", "r²SCAN can give a metal moments that are too large, or that the real one lacks, and can choose the wrong order."], "values": {"plasma_frequency_eV": 3.53, "rms_fermi_velocity_1e5_m_per_s": 2.47, "resistivity_times_mean_free_path_1e-16_ohm_m2": 11.3, "lowest_plasma_frequency_eV": 2.82, "highest_plasma_frequency_eV": 4.11, "resistivity_times_mean_free_path_along_best_axis_1e-16_ohm_m2": 9.41, "resistivity_times_mean_free_path_along_worst_axis_1e-16_ohm_m2": 13.9}, "structure": {"cell": {"a": 2.71, "b": 3.818, "c": 5.357}, "sites": [["Ni", "1a", 0, 0, 0], ["Ru", "1c", 0, 0, 0.5], ["Pt", "2t", 0.5, 0.5, 0.2476]], "relaxed_in": "r²SCAN", "starting_structure": "a calculated one from the Alexandria database"}, "ground_state": {"method": "r²SCAN", "program": "dft", "energy_above_hull_meV_per_atom": 83, "magnetic_order": "antiferromagnetic"}, "notes_on_the_results": {"notes": ["The plasma frequency is 4.11 eV along c, 3.53 along a and 2.82 along b, with a root mean square of 3.53. On their own k-mesh, these sums have 1.08 states per eV and atom at the Fermi level.", "The resistivity times λ is 9.41 × 10⁻¹⁶ Ω m² along c, 11.5 along a and 13.9 along b, with a harmonic mean of 11.3."]}, "run_times": {"this_property": ["r²SCAN single point with band energies, 46 runs (16 atoms, 924 k-points, spin-polarised): from 92 s (bands at 70 k-points) to 5.0 min (bands at 320 k-points) on 16 vCPUs (Intel Xeon), summing to 2.5 h.", "BoltzTraP2, band interpolation and Boltzmann transport, 5 runs (16 atoms): from 7 s (32 bands, 70 irreducible k-points) to 55 s (34 bands, 2,771 irreducible k-points) on 4 vCPUs (Intel Xeon), summing to 96 s.", "BoltzTraP2, band interpolation and Boltzmann transport (16 atoms, 34 bands, 7,560 irreducible k-points): 3.3 min on 32 vCPUs (AMD EPYC).", "Together these used 41 vCPU-hours."]}}